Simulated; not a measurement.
{"formula": "Pd3Ga2", "space_group": "R-3m", "property": "orbital make-up of the electronic states", "method": {"name": "r²SCAN, with Löwdin's projections of the states", "program": "our DFT code", "known_error": "In our tests on 61 crystals, our DFT code and VASP agreed within 0.05 eV on a centre and 1 point on a share nine times in ten, but another choice of orbitals often changes a share by 10 to 60% of itself, and typically moves a centre by 0.1 eV, or by 0.3 for an early metal's d and 0.7 for a metal's p."}, "notes": ["Our DFT code projects the states on free atoms' orbitals, made orthogonal by Löwdin's method, and our own script averages over energy, so counts and shares are approximate.", "A shell's centre is the mean energy of the middle 80% of its filled states, over all its element's atoms, and its marks are the means around their 10% and 90% points. Its count includes its share of the bonds, so a formally empty shell has one too.", "Energies are from the Fermi level, and states are counted down to −12 eV, or −17 for Ga 4s and Ga 4p. A shell may have gaps between its marks, so its centre is a mean and needn't be a level. Weight in a distant band can pull a mark far out, and the centre too.", "Densities of states are of both spins, and are converged to about 5%, except beside narrow peaks and in dips. Those at the Fermi level are averaged over about 0.1 eV, so beside a steep edge they take in its tail.", "The rest of the states lies in shells that aren't named, such as most elements' outer s, or in no orbital, as between the atoms. Most metals' empty p shells aren't projected on, so their neighbours' counts and shares take in part of that weight."], "structure": {"cell": {"a": 4.218, "c": 14.278}, "sites": [["Pd", "3a", 0, 0, 0], ["Pd", "6c", 0, 0, 0.2166], ["Ga", "6c", 0, 0, 0.4026]], "relaxed_in": "r²SCAN", "starting_structure": "a calculated one from the Alexandria database"}, "values": {"filled_shells": {"Pd 4d": {"electrons_per_atom": 9.3, "centre_eV": -3.31, "lower_mark_eV": -5.2, "upper_mark_eV": -1.6}, "Ga 4s": {"electrons_per_atom": 1.1, "centre_eV": -7.13, "lower_mark_eV": -9.5, "upper_mark_eV": -1.6}, "Ga 4p": {"electrons_per_atom": 2.1, "centre_eV": -4.11, "lower_mark_eV": -7.8, "upper_mark_eV": -0.9}}, "states_at_the_fermi_level_per_eV_per_atom": 0.18, "mean_states_per_eV_per_atom_in_ranges_from_the_fermi_level": {"−1.5 to 0 eV": 0.42, "−0.3 to 0 eV": 0.19, "0 to 0.3 eV": 0.18, "0 to 1.5 eV": 0.29}, "shares_at_the_fermi_level_percent": {"Ga 4p": 42, "Pd 4d": 42, "Ga 4s": 7, "the rest": 9}, "states_at_the_fermi_level_per_eV_per_atom_of_its_element": {"Pd 4d": 0.13, "Ga 4s": 0.03, "Ga 4p": 0.19}}, "ground_state": {"method": "r²SCAN", "program": "our DFT code", "energy_above_hull_meV_per_atom": 37, "magnetic_order": "none"}, "notes_on_the_results": {"notes": ["Within 1.5 eV of the Fermi level the density of states, per eV and atom and averaged over about 0.1 eV, is highest (1.25) at the lower end of that range. Within 1.5 eV of the Fermi level it is lowest (0.18) at +0.20 eV.", "The remaining notes are on the crystal's structure and ground state.", "The crystal's relaxation began in space group C2/m with 5 atoms in the primitive cell, and ended within 0.03 Å of the higher symmetry of space group R-3m."]}, "run_times": {"this_property": ["Our DFT code, r²SCAN single point with density of states (5 atoms, 10×10×10 k-mesh, 19×19×19 k-mesh for the density of states): 44 s on 16 vCPUs (Intel Xeon)."]}}